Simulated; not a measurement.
{"film": "amorphous In–Zn oxide (In:Zn = 1:5)", "defect": "an oxygen vacancy", "method": "Plane-wave PAW DFT in VASP 6.6.1, with the potentials In_d, Ga_d_GW, Zn, O and H, at 450 eV, in a periodic amorphous cell of about 72 metal atoms, made self-consistent at the one k-point (¼, ¼, ¼). Each run begins with a rough one in PBEsol, which in a charged cell gives a BRMIX warning, as it starts from neutral atoms. Every run is a single point at a structure that r²SCAN relaxed in our DFT code, in a cell that a learned potential had quenched. A defect's structure is a minimum from a search about one site. It needn't be the lowest there, nor its charge the stable one. The cell has one defect for about 100 O, and a uniform background cancels any charge. Its O are matched to the perfect film's by the least movement, which also names any vacant site, and a distance from the defect is from the nearest of that site and its H. The O K edge is the absorption of X-rays by one O's 1s electron, in the dipole approximation, as the mean of three polarisations. The cell is made self-consistent, without spin, with a whole 1s electron or half of one taken from that O and from the cell, in the meta-GGA r²SCAN or LAK. With that density held, the empty levels are found at four special k-points. A line's energy is its level, plus the cost in total energy of the whole hole in the same functional, plus one constant for each method, which puts crystalline ZnO's highest peak at 537.6 eV, the median of seven published spectra, which span 1.1 eV. Lines are Gaussians, 1 eV wide at half height, and there are no vibrations or excitations of a second electron. Everything is for 528 to 548 eV. The edge is where the cross-section first reaches 0.25 Mb, the mean energy is weighted by it, and a peak is a maximum that stands out by 3% of the highest. An initial-state shift is the depth of r²SCAN's 1s level with no hole, less the mean in the perfect cell. For that, the levels of the half of the atoms that lie furthest from the defect are aligned with the perfect cell's. The O is the hydroxyl's, or at a vacancy the one within 4 Å whose level the vacancy changes most, up or down. It's compared with the O at the same site of the perfect film. A film's spectrum would be the mean over all its O. In, Ga and Zn count as bonded to O within 2.65, 2.35 and 2.5 Å, and to H within 2.45, 2.2 and 2.25, and H to O within 1.3.", "film's_making": "The film is modelled by 6 cubic, periodic and stoichiometric cells of 150 atoms, with no surface and no hydrogen of their own. A learned potential cooled each from a melt, at 30 K/ps from 1,900 to 700 K, at no pressure. Most compositions were cooled more slowly, but those like this one then tend to crystallise. 2 more of this film's cells were dropped for beginning to crystallise. r²SCAN relaxed the cells to zero pressure, though a cube keeps a shear stress of about 1 GPa, and aged them: it put a vacancy (neutral, and +2) or a proton at each O, or a hydride beside each metal atom, relaxed, undid that and relaxed again, and kept any form that was over 0.04 eV lower with no O–O or metal–metal bond. A wider search can still find lower ones. A sputtered or ALD film isn't made so, and its structure may differ.", "known_errors": "At three sites in r²SCAN with a whole hole, a 3×3×3 mesh in place of the four k-points changed the cross-section by 1% on average, and moved the edge and peaks by at most 0.1 eV, though a faint peak can come or go. No larger cell was tried, and no second code has repeated a spectrum.", "lab_check": "Six measured peaks of crystalline β-Ga₂O₃, In₂O₃ and Mg(OH)₂ were compared with our nearest ones. On the scale that we had fixed beforehand, from the highest peaks of ZnO and MgO, r²SCAN's with a whole hole were 1.0 eV off on average, or 30% of the peaks' spacing, which misses our bar of 15%. That matched different peaks of MgO, so after seeing the spectra we set the scale here on ZnO alone. On it the miss is 0.5 eV (15%) with a whole hole in either functional, which is no fresh test. Half a hole does as well on the oxides, but gives no separate first peak in the hydroxide. The heights weren't checked, and we found no measured spectrum of a film like these or of a defect.", "series": "O K edges: oxygen vacancies in amorphous In–Zn oxide (In:Zn = 1:5)", "cell": {"name": "cell 1, site 141", "atoms_with_no_defect": "In12 Zn60 O78", "side_Å": 12.31, "film's_density_g/cm³": 5.92}, "charge": "0", "metals_about_the_vacant_site_in_the_perfect_film": "In3", "atoms_within_4_Å_of_the_defect_or_described_below,_by_their_numbers_in_this_cell,_xyz_in_Å": "the vacant site: 0.00 0.00 0.00; In 10: 0.04 1.68 0.54; In 2: -1.50 -0.85 0.87; In 7: 2.06 -0.68 0.85; O 72: 1.19 1.29 2.36; O 77: 2.88 1.12 0.09; O 140: -0.63 -1.02 2.88; O 102: 1.17 2.75 -0.92; Zn 19: -0.64 0.12 -3.08; O 112: 2.40 -1.87 -0.85; Zn 21: 2.28 1.33 -1.80; O 110: -2.91 0.93 0.98; O 91: 1.37 0.09 -2.97; O 123: 1.46 -2.52 1.58; Zn 25: -2.93 1.40 -0.95; O 115: -3.09 -1.35 -0.61; O 132: -0.67 -1.88 -2.82; O 127: -0.91 3.31 1.41; O 96: -2.13 1.26 -2.83; In 6: 1.58 -2.15 -2.72; Zn 18: 0.07 0.50 3.79; O 133: -2.24 -2.75 1.71", "O": "atom 123", "is": "the most changed O within 4 Å", "neighbours_(and_how_many_O_each_metal_has)": "Zn at 1.88 Å (4 O), Zn at 1.93 Å (4 O), In at 2.07 Å (5 O)", "from_the_defect_Å": 3.32, "in_the_perfect_film": "Zn at 1.88 Å (4 O), Zn at 1.92 Å (4 O), In at 2.09 Å (5 O)", "moved_from_there_Å": 0.12, "initial-state_shift_in_r²SCAN_eV": -0.4, "of_which_the_change_from_the_perfect_film_eV": 0.17, "absorption_in_the_perfect_film": {"cross-section_in_Mb_at_every_0.5_eV_from_528_eV": {"r²SCAN, whole hole": "0.00 0.00 0.00 0.01 0.03 0.11 0.26 0.37 0.45 0.58 0.72 0.84 0.82 0.71 0.63 0.59 0.62 0.69 0.71 0.68 0.67 0.63 0.55 0.49 0.47 0.47 0.52 0.57 0.55 0.46 0.39 0.40 0.42 0.40 0.36 0.35 0.39 0.44 0.43 0.36 0.33", "r²SCAN, half a hole": "0.00 0.00 0.01 0.03 0.09 0.19 0.30 0.38 0.50 0.65 0.79 0.90 0.84 0.69 0.64 0.64 0.74 0.87 0.84 0.79 0.81 0.76 0.68 0.61 0.58 0.60 0.64 0.67 0.61 0.54 0.50 0.51 0.50 0.44 0.41 0.44 0.50 0.51 0.43 0.38 0.38", "LAK, whole hole": "0.00 0.00 0.00 0.01 0.04 0.13 0.28 0.40 0.50 0.66 0.79 0.83 0.75 0.64 0.58 0.56 0.58 0.66 0.68 0.66 0.66 0.61 0.53 0.48 0.45 0.45 0.48 0.54 0.53 0.44 0.38 0.39 0.41 0.39 0.34 0.34 0.38 0.43 0.43 0.35 0.33"}, "peaks_in_eV_(and_Mb)": {"r²SCAN, whole hole": "533.7 (0.85), 536.8 (0.71), 541.7 (0.58), 544.0 (0.42), 546.7 (0.45)", "r²SCAN, half a hole": "533.6 (0.90), 536.6 (0.88), 541.4 (0.67), 546.3 (0.52)", "LAK, whole hole": "533.4 (0.83), 536.9 (0.68), 541.7 (0.55), 544.0 (0.41), 546.7 (0.44)"}, "edge_eV": {"r²SCAN, whole hole": 530.97, "r²SCAN, half a hole": 530.74, "LAK, whole hole": 530.9}, "mean_energy_eV": {"r²SCAN, whole hole": 538.58, "r²SCAN, half a hole": 538.66, "LAK, whole hole": 538.5}}, "absorption_with_the_defect": {"cross-section_in_Mb_at_every_0.5_eV_from_528_eV": {"r²SCAN, whole hole": "0.00 0.00 0.00 0.01 0.08 0.29 0.45 0.36 0.29 0.36 0.56 0.76 0.81 0.74 0.65 0.64 0.68 0.71 0.66 0.59 0.57 0.53 0.49 0.47 0.50 0.53 0.56 0.58 0.57 0.53 0.52 0.50 0.47 0.42 0.36 0.35 0.37 0.43 0.45 0.39 0.35", "r²SCAN, half a hole": "0.00 0.00 0.01 0.04 0.20 0.50 0.53 0.34 0.29 0.42 0.66 0.83 0.83 0.71 0.66 0.71 0.79 0.86 0.80 0.72 0.68 0.62 0.57 0.58 0.61 0.64 0.67 0.67 0.64 0.64 0.64 0.61 0.54 0.46 0.41 0.42 0.48 0.53 0.47 0.41 0.40", "LAK, whole hole": "0.00 0.00 0.00 0.01 0.10 0.32 0.44 0.37 0.33 0.43 0.62 0.77 0.77 0.68 0.60 0.61 0.64 0.68 0.63 0.57 0.55 0.51 0.47 0.46 0.49 0.51 0.53 0.56 0.55 0.51 0.50 0.48 0.45 0.40 0.35 0.34 0.37 0.43 0.45 0.39 0.35"}, "peaks_in_eV_(and_Mb)": {"r²SCAN, whole hole": "531.0 (0.45), 533.9 (0.81), 536.5 (0.71), 541.6 (0.59), 546.9 (0.46)", "r²SCAN, half a hole": "530.7 (0.57), 533.7 (0.86), 536.5 (0.86), 541.3 (0.68), 546.5 (0.53)", "LAK, whole hole": "531.0 (0.44), 533.7 (0.79), 536.5 (0.68), 541.7 (0.56), 546.8 (0.46)"}, "edge_eV": {"r²SCAN, whole hole": 530.42, "r²SCAN, half a hole": 530.08, "LAK, whole hole": 530.36}, "mean_energy_eV": {"r²SCAN, whole hole": 538.73, "r²SCAN, half a hole": 538.72, "LAK, whole hole": 538.65}}, "change_from_the_perfect_film_eV": {"edge": {"r²SCAN, whole hole": -0.55, "r²SCAN, half a hole": -0.66, "LAK, whole hole": -0.54}, "mean energy": {"r²SCAN, whole hole": 0.15, "r²SCAN, half a hole": 0.06, "LAK, whole hole": 0.15}}, "run_times": ["r²SCAN ground state, with core levels and field gradients, in VASP, 2 runs (149 to 150 atoms): 479 to 533 s each on 16 vCPUs (AMD EPYC).", "r²SCAN single point with a core hole, and its absorption at that density, in VASP, 2 runs (149 to 150 atoms): 708 to 1,280 s each on 16 vCPUs (AMD EPYC, Intel Xeon).", "r²SCAN single point with half a core hole, and its absorption at that density, in VASP, 2 runs (149 to 150 atoms): 847 to 1,283 s each on 16 vCPUs (AMD EPYC).", "LAK single point with a core hole, and its absorption at that density, in VASP, 2 runs (149 to 150 atoms): 897 to 1,148 s each on 16 vCPUs (Intel Xeon).", "LAK ground state, with core levels and field gradients, in VASP, 2 runs (149 to 150 atoms): 378 to 489 s each on 16 vCPUs (AMD EPYC, Intel Xeon)."]}